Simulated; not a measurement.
{"formula": "Na4Pt3O8", "space_group": "R-3m", "property": "relaxed structure and formation energy", "method": {"name": "r²SCAN", "program": "our DFT code", "known_error": "On oxides and halides in our tests, it missed measured formation enthalpies by 0.07 eV per atom and volumes by 1% on average. Its competing phases and elements may have used any of our builds. Put on one zero, their energies agreed within 0.13 meV per atom in nine of ten, but about one magnetic run in fifty ended in another state."}, "notes": ["A learned potential took the relaxation's first steps, and DFT finished it. No distortion of lower symmetry was looked for, except any that an order of spins or orbitals brings, so the crystal may be unstable against one.", "The values with spin–orbit coupling rest on a further run, with no atom moved. All the others leave it out. In our tests on six compounds, our DFT code and VASP differed by 0.01 eV per atom on average in the coupling's effect on the formation energy.", "The hull is built from a list of measured and predicted phases of these elements, in the same method. Most of those were relaxed by a learned potential and then loosely by DFT, which in a few left the potential's cell as it was.", "In our tests the cohesive energies of 22 transition metals missed by 0.4 eV per atom on average, and a compound carries its elements' errors in proportion.", "A label such as Na1 counts that element's sites, in the structure's order.", "The formation energy is relative to bcc Na, fcc Pt and O₂ molecules.", "Our list of phases has no other structure of this formula, so none was compared.", "In our tests on compounds of Rh, Ir, Pd, Pt or Au with oxygen or a halogen, the gap in r²SCAN was typically 30 to 50% narrower than HSE06's, which may itself be too wide."], "structure": {"cell": {"a": 6.211, "c": 16.969}, "sites": [["Na", "3a", 0, 0, 0], ["Na", "3b", 0, 0, 0.5], ["Na", "6c", 0, 0, 0.3544], ["Pt", "9d", 0.5, 0, 0.5], ["O", "6c", 0, 0, 0.2224], ["O", "18h", 0.1523, 0.8477, 0.1012]], "relaxed_in": "r²SCAN", "before_relaxation": {"source": "a calculated one from the Alexandria database", "space_group": "R-3m", "cell": {"a": 6.308, "c": 17.192}, "sites": [["Na", "3a", 0, 0, 0], ["Na", "3b", 0, 0, 0.5], ["Na", "6c", 0, 0, 0.354], ["Pt", "9d", 0.5, 0, 0.5], ["O", "6c", 0, 0, 0.2219], ["O", "18h", 0.1521, 0.8479, 0.1012]]}}, "values": {"formation_energy_eV_per_atom": -1.152, "energy_above_hull_meV_per_atom": 42, "cohesive_energy_eV_per_atom": 4.09, "band_gap_eV": 1.41, "gap_is_direct": true, "least_direct_gap_eV": 1.41, "density_g_per_cm3": 7.07, "volume_Å3_per_atom": 12.6, "magnetic_order": "none", "formation_energy_with_spin_orbit_eV_per_atom": -1.17, "band_gap_with_spin_orbit_eV": 1.46, "least_direct_gap_with_spin_orbit_eV": 1.46, "dimensions_of_bonding": 3, "is_polar": false, "nearest_neighbours_Å": {"Pt–O": 2.03, "Na–O": 2.24}, "neighbours": {"Na1": "6 O at 2.37 Å", "Na2": "6 O at 2.24 Å [NaO₆ octahedron, angles 82 to 98°]", "Na3": "4 O (1 at 2.24 and 3 at 2.38 Å) [NaO₄, with angles of 90 and 125°]", "Pt": "6 O (2 at 2.03 and 4 at 2.05 Å) [PtO₆ octahedron, angles 80 to 100°]", "O1": "3 Pt at 2.03 Å and 1 Na at 2.24 Å", "O2": "2 Pt at 2.05 Å and 3 Na (1 at 2.24, 1 at 2.37 and 1 at 2.38 Å)"}, "shortest_distances_of_other_pairs_Å": {"Na–Na": 2.47, "Na–Pt": 3.11, "Pt–Pt": 3.11}, "lowest_mixture_of_other_formulas": [{"formula": "Na2PtO3", "space_group": "Fddd", "share_of_atoms": 0.8, "formation_energy_eV_per_atom": -1.335, "structure_is_from": "the Materials Project"}, {"formula": "PtO2", "space_group": "Pnnm", "share_of_atoms": 0.2, "formation_energy_eV_per_atom": -0.625, "structure_is_from": "the Materials Project"}], "energy_above_that_mixture_meV_per_atom": 42}, "notes_on_the_results": {"notes": ["Through its 6 O, Na1 shares edges with 6 Pt, and corners with 12 Na (Na–O–Na 99 to 163°). Through its 6 O, Na2 shares faces with 2 Na, edges with 6 Pt, and corners with 6 Na (Na–O–Na 163°). Through its 4 O, Na3 shares a face with 1 Na, and corners with 3 Na (Na–O–Na 99°) and 9 Pt. Through its 6 O, Pt shares edges with 4 Na and 4 Pt, and corners with 6 Na.", "The relaxed crystal is itself among the listed phases, one from Alexandria.", "No moments survive from a start with parallel spins.", "The band gap is direct, at a point near k = (0, 0.41, 1.03). The valence bands are as high at the zone-boundary point k = (0, 0.5, 1), to within 0.01 eV. Here k is in the reciprocal axes of the conventional cell."]}, "run_times": {"relaxation_and_ground_state": ["The learned potential PET-MAD, first guess at the structure, which DFT may not use (15 atoms): 24 s on 4 vCPUs (Intel Xeon).", "Our DFT code, r²SCAN single point, 3 runs (15 atoms): from 5 s (6×6×6 k-mesh) to 14 s (4×4×4 k-mesh, spin-polarised) on 4 vCPUs, summing to 25 s.", "Our DFT code, r²SCAN relaxation (15 atoms, 4×4×4 k-mesh, 6 steps): 8 s on 4 vCPUs (Intel Xeon 6975P-C).", "Our DFT code, r²SCAN single point with band energies, 3 runs (15 atoms, 4×4×4 k-mesh): from 6 s (bands at 11 k-points) to 9 s (bands at 51 k-points) on 4 vCPUs, summing to 23 s.", "Our DFT code, r²SCAN+SOC single point with band energies (15 atoms, 50 k-points, bands at 10 k-points): 19 s on 4 vCPUs (Intel Xeon 6975P-C).", "Together these used 6.6 vCPU-minutes."]}}